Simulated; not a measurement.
{"formula": "NaNiO2", "space_group": "C2/m", "property": "relaxed structure and ground state", "method": {"name": "MS2", "program": "VASP 6.6.1", "in_general": "The crystal is relaxed with density functional theory in VASP, a plane-wave PAW code, using MS2, a meta-GGA functional, with spin. DFT starts from a learned potential's guess (PET-MAD or PET-OMat) where that lies near the starting structure, and from the starting structure too where the guess goes far. A few collinear magnetic orders are tried wherever a moment survives, and the relaxation keeps the starting symmetry unless such an order lowers it. All this is at 0 K, for perfectly ordered crystals, without zero-point energy, spin–orbit coupling, a Hubbard U or long-range dispersion forces. VASP gives the energies, forces and stresses, and our own optimiser moves the atoms and the cell, with the stress corrected for the finite cutoff. In our tests, runs on one structure settled in states up to 0.17 eV per atom apart, and volumes were up to 8% too small."}, "caution": "Some of these results are doubtful; see the notes after them.", "values": {"volume_Å3_per_atom": 9.75, "density_g_per_cm3": 4.84, "formation_energy_eV_per_atom": -1.381, "band_gap_eV": 0.55, "least_direct_gap_eV": 0.94, "magnetic_order": "ferromagnetic", "net_spin_moment_μB_per_formula_unit": 1.0, "largest_atomic_spin_moment_μB": 0.81}, "structure": {"cell": {"a": 5.329, "b": 2.816, "c": 5.56, "beta": 110.86}, "sites": [["Na", "2a", 0, 0, 0], ["Ni", "2d", 0, 0.5, 0.5], ["O", "4i", 0.2139, 0, 0.6969]], "relaxed_in": "MS2", "starting_structure": "a measured one from the Crystallography Open Database", "before_relaxation": {"space_group": "C2/m", "cell": {"a": 5.33, "b": 2.86, "c": 5.59, "beta": 110.5}, "sites": [["Na", "2a", 0, 0, 0], ["Ni", "2d", 0, 0.5, 0.5], ["O", "4i", 0.222, 0, 0.705]]}}, "measured": ["Measured at an unlisted temperature: a = 5.330 Å, b = 2.860 Å, c = 5.590 Å and β = 110.50° (Dyer et al., Journal of the American Chemical Society 76, 1499, 1954; COD 4124638). The relaxed volume is 2.3% smaller. In the measured cell, the relaxed fractional coordinates put every atom within 0.05 Å of its measured place."], "notes_on_the_results": {"notes": ["Relaxed NaNiO₂: space group C2/m, 4 atoms in the primitive cell, 9.75 Å³ per atom, 4.84 g/cm³", "Neighbours: Na has 6 O (4 at 2.31 and 2 at 2.35 Å) [NaO₆ octahedron, angles 75 to 105°]. Ni has 6 O (4 at 1.90 and 2 at 2.17 Å) [NiO₆ octahedron, uneven bonds, angles 84 to 96°]. O has 3 Ni (2 at 1.90 and 1 at 2.17 Å, the nearest two 96° apart) and 3 Na (2 at 2.31 and 1 at 2.35 Å). The shortest Na–Na distance is 2.82 Å, Ni–Ni 2.82 Å and Na–Ni 3.09 Å.", "Formation energy: −1.381 eV per atom, from bcc Na (space group Im-3m), ferromagnetic fcc Ni (space group Fm-3m) and O₂ molecules.", "Magnetism: undecided, since the lowest states are too close to rank with confidence. One has opposed spins and no net moment, and the results here are for another, which is ferromagnetic, with a net moment of 1.00 μB per formula unit (μ₀M = 0.299 T). The moments within atomic spheres, whose radii are about 0.4 of each atom's shortest bond and so grow with it, are Ni 0.81, O 0.07 μB.", "No state is clearly lower than this one, of those found from 11 collinear starts. On the structure relaxed from parallel spins, rougher runs with fewer k-points give the states these energies in meV per Ni, by the share of Ni–Ni pairs that are opposed: parallel, 0; none at 2.82 Å, none at 3.01 Å, all at 5.43 Å and all at 5.56 Å, 0.0; half at 2.82 Å, 1/4 at 3.01 Å, 1/4 at 5.43 Å and none at 5.56 Å, +1.6; none at 2.82 Å, half at 3.01 Å, half at 5.43 Å and none at 5.56 Å, +3.1; all at 2.82 Å, half at 3.01 Å, half at 5.43 Å and all at 5.56 Å, +4.7. With the full k-points, and relaxed only where that promised a gain, the best other state lies 0.3 meV per Ni lower. That is within these runs' error, and here parallel spins are shown. The gap depends on the order: in MS2 and on the same k-points, the other state, with opposed spins and no net moment, has a gap that is 0.18 eV wider. In the rougher runs, an opposed order at +3.1 meV per Ni has a gap in MS2 that is 0.50 eV wider than parallel spins'. The list leaves out further states, from +4.6 up.", "Band gap (MS2): 0.55 eV, indirect, from the zone-boundary point k = (0, 0, 0.5) to a point near k = (0, 0.29, 0.5). Both edges belong to the majority spin. The least direct gap within one spin is 0.94 eV, at a point near k = (0, 0.24, 0.5). Here k is in the reciprocal axes of the conventional cell."]}, "run_times": {"this_calculation": ["VASP, MS2 single point, 16 runs: from 52 s (4 atoms, 192 k-points, light settings) to 12 min (16 atoms, 60 k-points, spin-polarised, light settings) on 4 vCPUs, summing to 78 min.", "VASP, MS2 single point, 4 runs (spin-polarised): from 3.9 min (16 atoms, 64 k-points, light settings) to 29 min (16 atoms, 200 k-points) on 16 vCPUs (AMD EPYC), summing to 45 min.", "The learned potential PET-OMat, finite-difference Hessian to precondition DFT's relaxation, 3 runs: from 10 s (16 atoms) to 14 s (8 atoms) on 4 vCPUs (AMD EPYC), summing to 37 s.", "VASP, MS2 relaxation, 2 runs (spin-polarised, 3 steps): 5.1 min (4 atoms, 240 k-points) and 15 min (8 atoms, 400 k-points) on 16 vCPUs (AMD EPYC).", "VASP, MS2 relaxation (16 atoms, 200 k-points, spin-polarised, 3 steps): 31 min on 32 vCPUs (AMD EPYC).", "VASP, MS2 single point with band energies (4 atoms, 800 k-points, bands at 851 k-points, spin-polarised): 12 min on 16 vCPUs (AMD EPYC).", "Together these used 42 vCPU-hours."]}}